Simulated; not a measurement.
{"formula": "Ca8In2Ga", "space_group": "C2/m", "property": "plasma frequency and Fermi velocity", "method": {"name": "r²SCAN", "program": "The DFT code and BoltzTraP2 26.3.1", "known_error": "In our tests on 28 metals, its plasma frequencies missed the measured ones by 13% in the median and were mostly too high, most of all in the magnets Fe and FeSn, at 1.7 and 2.6 times the measured."}, "notes": ["BoltzTraP2 interpolated the bands from 524 irreducible k-points. The sums over the Fermi surface are at 300 K, without spin–orbit coupling. The plasma frequency is Drude's, unscreened. All electrons are taken to have one mean free path λ, which isn't calculated. Correlations that make electrons heavier are left out.", "These are the figures of the magnetic order that is given, and can change much with that order."], "caution": "The crystal's structure or ground state is in some doubt; see the notes after the results.", "structure": {"cell": {"a": 18.834, "b": 5.45, "c": 7.46, "beta": 110.54}, "sites": [["Ca", "4i", 0.0974, 0, 0.4345], ["Ca", "4i", 0.1602, 0, 0.9511], ["Ca", "4i", 0.2968, 0, 0.7067], ["Ca", "4i", 0.4774, 0, 0.2119], ["In", "4i", 0.322, 0, 0.3048], ["Ga", "2a", 0, 0, 0]], "relaxed_in": "r²SCAN", "starting_structure": "a calculated one from the Alexandria database"}, "values": {"plasma_frequency_eV": 1.67, "rms_fermi_velocity_1e5_m_per_s": 3.62, "resistivity_times_mean_free_path_1e-16_ohm_m2": 67.6, "lowest_plasma_frequency_eV": 1.11, "highest_plasma_frequency_eV": 2.17, "resistivity_times_mean_free_path_along_best_axis_1e-16_ohm_m2": 41.2, "resistivity_times_mean_free_path_along_worst_axis_1e-16_ohm_m2": 150, "spin_polarisation_of_current_percent": 66}, "ground_state": {"method": "r²SCAN", "program": "dft", "energy_above_hull_meV_per_atom": 3, "magnetic_order": "ferromagnetic", "kind_of_order_is_decided_in_this_method": false}, "notes_on_the_results": {"notes": ["The plasma frequency is 2.17 eV at 2° from c, 1.56 along b and 1.11 at 2° from the normal to the bc plane, with a root mean square of 1.67.", "The resistivity times λ is 41.2 × 10⁻¹⁶ Ω m² at 2° from c, 74.6 along b and 150 at 2° from the normal to the bc plane, with a harmonic mean of 67.6.", "The mean plasma frequency is 1.52 eV for the majority spin and 0.69 eV for the minority spin, which add in squares. In these sums the two spins have 0.22 and 0.05 states per eV and atom, with root-mean-square velocities of 3.62 and 3.60 × 10⁵ m/s. With one relaxation time, the current's spin polarisation is 66%, in favour of the majority spin.", "The remaining notes are on the crystal's structure and ground state.", "The magnetic order is undecided, since no order with opposed spins was tried. DFT often gives a metal weak moments that the real one lacks, so this one's may not be real."]}, "run_times": {"this_property": ["r²SCAN single point with band energies, 5 runs (11 atoms, 243 k-points, spin-polarised): from 38 s (bands at 70 k-points) to 72 s (bands at 524 k-points) on 16 vCPUs (AMD EPYC), summing to 4.8 min.", "BoltzTraP2, band interpolation and Boltzmann transport, 3 runs (11 atoms, 11 bands): from 2 s (70 irreducible k-points) to 4 s (524 irreducible k-points) on 4 vCPUs (AMD EPYC), summing to 9 s.", "Together these used 78 vCPU-minutes."]}}